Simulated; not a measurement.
{"formula": "CuI2Br4", "space_group": "P1", "property": "effective masses", "method": {"name": "r²SCAN+rVV10 without spin–orbit coupling or phonons, as the bare bands' conductivity masses, averaged over each edge's carriers at 300 K", "program": "The DFT code and BoltzTraP2 26.3.1", "known_error": "We have no test on magnets, whose masses depend strongly on the functional."}, "notes": ["A carrier's mass is the harmonic mean over directions.", "The distance to the next band is the least at one k-point, among the states within 0.1 eV of the edge.", "The moments are held in their order, which a real crystal may have lost at 300 K. Another order, even of nearly the same energy, can halve or double a heavy mass.", "The remaining notes are on the crystal's structure and ground state.", "With spin–orbit coupling a gap in r²SCAN+rVV10 is usually too narrow, so it needn't be nearer the real one than the gap without.", "r²SCAN+rVV10 can choose the wrong magnetic order, or give one to a crystal that really has none."], "caution": "Some of these results are doubtful; see the notes after them.", "values": {"electron_mass_mₑ": 0.85, "electron_masses_by_direction_mₑ": {"at 14° from [110]": 0.36, "at 15° from [1−1−1]": 1.4, "at 19° from [1−11]": 13}, "electron_density_of_states_mass_mₑ": 2.6, "effective_density_of_conduction_states_at_300_K_per_cm3": 1.1e+20, "distance_to_the_next_conduction_band_of_its_spin_eV": 0.59, "hole_mass_mₑ": 0.45, "hole_masses_by_direction_mₑ": {"at 17° from [011]": 0.17, "at 9° from [11−1]": 1.5, "at 26° from [1−11]": 10}, "hole_density_of_states_mass_mₑ": 1.4, "effective_density_of_valence_states_at_300_K_per_cm3": 4e+19, "distance_to_the_next_valence_band_of_its_spin_eV": 0.26}, "structure": {"cell": {"a": 5.716, "b": 7.012, "c": 6.735, "alpha": 72.1, "beta": 98.24, "gamma": 63.86}, "sites": [["Cu", "1a", 0, 0, 0], ["I", "1a", 0.1189, 0.6202, 0.9268], ["I", "1a", 0.4648, 0.3192, 0.5931], ["Br", "1a", 0.2776, 0.9666, 0.7706], ["Br", "1a", 0.6087, 0.6141, 0.4336], ["Br", "1a", 0.7791, -0.035, 0.2605], ["Br", "1a", 0.9593, 0.3255, 0.0957]], "relaxed_in": "r²SCAN+rVV10", "starting_structure": "a calculated one from the Alexandria database"}, "ground_state": {"method": "r²SCAN+rVV10", "program": "dft", "energy_above_hull_meV_per_atom": 78, "magnetic_order": "antiferromagnetic"}, "notes_on_the_results": {"notes": ["Spin–orbit coupling, which is left out, takes much of r²SCAN+rVV10's gap, so the real masses may be far from these, and even several times lighter.", "The gap of these bands, 0.14 eV, is well under HSE06's, 0.93, so a light band's mass is probably too light.", "The real crystal may be a metal, without these band edges.", "The magnetic cell is twice as large as the crystal's primitive cell. That folds the bands, so the next band can be the same one, brought from another wavevector.", "The interpolation failed our checks on a uniform k-mesh of 140 points, so these masses are from one of 350, with any finer points near the band edges.", "The remaining notes are on the crystal's structure and ground state.", "The crystal's relaxation moved far from the starting structure.", "In r²SCAN+rVV10, a gap as narrow as this crystal's is often half the real one, or less."]}, "run_times": {"this_property": ["r²SCAN+rVV10 single point with band energies, 12 runs (14 atoms, 240 k-points, spin-polarised): from 76 s (bands at 386 k-points) to 4.6 min (bands at 320 k-points) on 16 vCPUs, summing to 39 min.", "BoltzTraP2, band interpolation and Boltzmann transport (14 atoms, 8 bands, 604 irreducible k-points): 7 s on 4 vCPUs (Intel Xeon).", "BoltzTraP2, band interpolation and Boltzmann transport (14 atoms, 8 bands, 1,677 irreducible k-points): 24 s on 32 vCPUs (Intel Xeon).", "Together these used 10 vCPU-hours."]}}